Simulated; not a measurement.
{"formula": "BaS2", "space_group": "I4/mcm", "property": "spin–orbit splittings at the band edges", "method": {"name": "r²SCAN with spin–orbit coupling", "program": "dft", "known_error": "In our tests on 11 semiconductors with no atom heavier than tellurium, r²SCAN's split-off energies were typically 5% under the measured ones (in Carrier and Wei, arXiv:cond-mat/0403409), while its gaps are usually too narrow, and its spin splittings have had only one test against measurement (Sakano et al., arXiv:1205.3005)."}, "notes": ["The bands, and so the gap, were made self-consistent with spin–orbit coupling, with no atom moved.", "The crystal has an inversion, which with time reversal keeps every level twofold, so no band's spins are split.", "Coordinates of k are in the reciprocal axes of the conventional cell.", "The remaining notes are on the crystal's structure and ground state.", "The gap in r²SCAN+rVV10 is typically 20 to 30% too narrow, by our tests."], "values": {"r²SCAN_gap_without_the_coupling_eV": 1.78, "r²SCAN_gap_with_the_coupling_eV": 1.78, "valence_top_at": "zone-boundary point k = (0, 0, 1)", "conduction_bottom_at": "near k = (0.26, 0.26, 0)", "valence_spin_splitting_meV": 0, "valence_spin_splitting_coefficient_α_eV_Å": 0, "conduction_spin_splitting_meV": 0, "conduction_spin_splitting_coefficient_α_eV_Å": 0}, "measured": ["Measured on BaS2 (C2/c): band gap 2.7 eV (film, 295 K, optical transmission)."], "structure": {"cell": {"a": 6.332, "c": 8.158}, "sites": [["Ba", "4a", 0, 0, 0.25], ["S", "8h", 0.1179, 0.6179, 0]], "relaxed_in": "r²SCAN+rVV10", "starting_structure": "a calculated one from the Alexandria database"}, "ground_state": {"method": "r²SCAN+rVV10", "program": "dft", "energy_above_hull_meV_per_atom": 25, "magnetic_order": "none"}, "notes_on_the_results": {"notes": ["Without the coupling, neither edge is a threefold level that lies clear of the other bands, so no split-off energy is given.", "The remaining notes are on the crystal's structure and ground state.", "Another structure of this formula, a measured one (COD 2106695) in space group C2/c, lies 19 meV per atom below the crystal."]}, "run_times": {"this_property": ["r²SCAN single point, 2 runs (6 atoms): 4 s (75 k-points) and 6 s (6×6×6 k-mesh) on 4 vCPUs (AMD EPYC).", "r²SCAN single point with band energies, 2 runs (6 atoms, 75 k-points): 6 s (bands at 19 k-points) and 8 s (bands at 59 k-points) on 4 vCPUs (AMD EPYC).", "r²SCAN+SOC single point with band energies (6 atoms, 75 k-points, with a search for the band edges over many further k-points): 8 s on 16 vCPUs (AMD EPYC).", "Together these used 3.7 vCPU-minutes."]}}